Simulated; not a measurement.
{"formula": "Sr2AuAs2", "space_group": "C2/m", "property": "band gap", "method": {"name": "HSE06, without phonons or spin–orbit coupling, but for the values that name the coupling", "program": "dft", "known_error": "In our tests HSE06 closed several narrow gaps, of up to 0.3 eV, and an optical one of 0.75 eV. A zero can also be false where the real crystal has a lower symmetry."}, "structure": {"cell": {"a": 11.545, "b": 4.409, "c": 11.114, "beta": 112.04}, "sites": [["Sr", "4i", 0.0832, 0, 0.4033], ["Sr", "4i", 0.3036, 0, 0.85], ["Au", "4i", 0.4256, 0, 0.1843], ["As", "4i", 0.0562, 0, 0.9237], ["As", "4i", 0.3349, 0, 0.3631]], "relaxed_in": "r²SCAN+rVV10", "starting_structure": "a calculated one from the Alexandria database"}, "values": {"band_gap_eV": 0.0, "band_gap_with_spin_orbit_eV": 0.0}, "ground_state": {"method": "r²SCAN+rVV10", "program": "dft", "energy_above_hull_meV_per_atom": 80, "band_gap_eV": 0.0, "band_gap_with_spin_orbit_eV": 0.0, "magnetic_order": "none"}, "notes_on_the_results": {"notes": ["The valence and conduction bands overlap, by at least 0.36 eV.", "When HSE06 is made self-consistent with spin–orbit coupling, any gap is still under 0.05 eV."]}, "run_times": {"this_property": ["HSE06 single point with band energies (10 atoms, 81 k-points, bands at 5 k-points): 25 s on 16 vCPUs (AMD EPYC).", "HSE06+SOC single point with band energies (10 atoms, 81 k-points, bands at 2 k-points): 4.5 min on 32 vCPUs (Intel Xeon).", "Together these used 2.5 vCPU-hours."]}}